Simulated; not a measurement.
{"formula": "InV2Cl6", "space_group": "P-31m", "property": "band gap", "method": {"name": "HSE06, without phonons or spin–orbit coupling", "program": "dft", "known_error": "In our tests HSE06 left no gap in two magnets that are measured to have one of about 1 eV or more."}, "notes": ["The calculation keeps the crystal's symmetry, so it could miss a gap that needs orbitals or charges to order, or atoms to pair.", "The remaining notes are on the crystal's structure and ground state.", "r²SCAN+U+rVV10 can choose the wrong magnetic order, or give one to a crystal that really has none."], "caution": "The crystal's structure or ground state is in some doubt; see the notes after the results.", "structure": {"cell": {"a": 6.381, "c": 5.977}, "sites": [["In", "1a", 0, 0, 0], ["V", "2d", "1/3", "2/3", 0.5], ["Cl", "6k", 0.3654, 0, 0.2658]], "relaxed_in": "r²SCAN+U+rVV10 (U = 1 eV on V)", "starting_structure": "a calculated one from the Alexandria database"}, "values": {"band_gap_eV": 0.0, "sizes_of_the_largest_moments_within_atomic_spheres_μB": {"V": 2.42, "In": 0.29}}, "ground_state": {"method": "r²SCAN+U+rVV10", "program": "dft", "energy_above_hull_meV_per_atom": 81, "band_gap_eV": 0.0, "magnetic_order": "ferromagnetic"}, "notes_on_the_results": {"notes": ["The bands touch, cross or nearly do, so any gap is under 0.05 eV.", "The band edges aren't followed once the gap has closed, so how far the bands overlap or have crossed is unknown.", "It isn't counted as a half-metal in HSE06: the majority spin has a gap of 0.54 eV, but the Fermi level lies at or beyond its upper edge.", "The remaining notes are on the crystal's structure and ground state.", "The crystal comes out as a metal with its U, which suits insulators: a U favours moments, and an order of charges or orbitals that would open a gap can be missed."]}, "run_times": {"this_property": ["HSE06 single point with band energies, 2 runs (9 atoms, 80 k-points, bands at 6 k-points, spin-polarised): 57 to 61 s each on 16 vCPUs (Intel Xeon).", "PBEsol+U single point, 2 runs (9 atoms, 12 k-points, spin-polarised): 6 to 12 s each on 4 vCPUs (Intel Xeon).", "PBEsol+U search for the lowest filling of the orbitals (9 atoms, 12 k-points, spin-polarised, light settings): 9 s on 4 vCPUs (Intel Xeon).", "Together these used 33 vCPU-minutes."]}}